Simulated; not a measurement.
{"formula": "Ba2MgZn4Al3", "space_group": "P-4m2", "property": "electric field gradients and quadrupole couplings", "method": {"name": "r²SCAN", "program": "dft", "known_error": "In our tests on 74 crystals, none a known magnet or with a U, 83 quadrupole couplings lay typically 10% from the measured ones, but small ones can be far off, and in four salts with nearly degenerate d orbitals Fe's Mössbauer splittings were mostly 1.6 to 3 times too large."}, "notes": ["The gradients are for atoms at rest. Vzz is the tensor's principal value of largest size. A coupling is the size of eQVzz/h, for the isotope's tabulated quadrupole moment Q (Stone, IAEA, INDC(NDS)-0833, 2021). A site's number counts its element's sites in the structure's order.", "At Ba, Mg, Zn1, Zn2 and Zn3, a coarser mesh of k-points may change the gradient by up to a quarter, or by 0.04 × 10²¹ V/m² where it is small.", "The gradients are those of the magnetic state, whose order, uneven filling of the orbitals or slight distortion can give a site a gradient or an asymmetry that the structure's symmetry forbids. Where it makes a site's atoms differ, the largest is given. An NQR line leaves out the hyperfine field of that order, which would split it."], "caution": "Some of these results are doubtful; see the notes after them.", "values": {"sites": {"Ba": {"Vzz_1e21_V_per_m2": 3.56, "asymmetry": 0.53, "isotope": "137Ba", "quadrupole_coupling_size_MHz": 20.3, "highest_NQR_line_MHz": 10.6}, "Mg": {"Vzz_1e21_V_per_m2": 0.66, "asymmetry": 0.0, "isotope": "25Mg", "quadrupole_coupling_size_MHz": 3.18, "highest_NQR_line_MHz": 0.953}, "Zn1": {"Vzz_1e21_V_per_m2": -2.44, "asymmetry": 0.0, "isotope": "67Zn", "quadrupole_coupling_size_MHz": 7.2, "highest_NQR_line_MHz": 2.16}, "Zn2": {"Vzz_1e21_V_per_m2": -1.79, "asymmetry": 0.0, "isotope": "67Zn", "quadrupole_coupling_size_MHz": 5.29, "highest_NQR_line_MHz": 1.59}, "Zn3": {"Vzz_1e21_V_per_m2": 3.37, "asymmetry": 0.34, "isotope": "67Zn", "quadrupole_coupling_size_MHz": 9.94, "highest_NQR_line_MHz": 2.92}, "Al1": {"Vzz_1e21_V_per_m2": -0.33, "asymmetry": 0.0, "Vzz_axis": "along c", "isotope": "27Al", "quadrupole_coupling_size_MHz": 1.17, "highest_NQR_line_MHz": 0.351}, "Al2": {"Vzz_1e21_V_per_m2": 0.62, "asymmetry": 0.21, "Vzz_axis": "along c (towards a neighbouring Zn)", "isotope": "27Al", "quadrupole_coupling_size_MHz": 2.19, "highest_NQR_line_MHz": 0.651}}}, "structure": {"cell": {"a": 4.594, "c": 11.028}, "sites": [["Ba", "2g", 0, 0.5, 0.2592], ["Mg", "1a", 0, 0, 0], ["Zn", "1c", 0.5, 0.5, 0.5], ["Zn", "1d", 0, 0, 0.5], ["Zn", "2g", 0, 0.5, 0.8654], ["Al", "1b", 0.5, 0.5, 0], ["Al", "2g", 0, 0.5, 0.6213]], "relaxed_in": "r²SCAN", "starting_structure": "a calculated one from the Alexandria database"}, "ground_state": {"method": "r²SCAN", "program": "dft", "energy_above_hull_meV_per_atom": 35, "magnetic_order": "ferromagnetic", "kind_of_order_is_decided_in_this_method": false}, "notes_on_the_results": {"notes": ["At Al1, a coarser mesh of k-points changes the gradient by 7%.", "By Löwdin's projections, Al1's p orbital along the axis of Vzz holds 0.94 electrons, and the two across it 1.06 each on average; Al2's p orbital along the axis of Vzz holds 0.93 electrons, and the two across it 0.95 each on average. These counts move charge from anions to cations, so they compare only between sites with like neighbours, and to about 0.03 electron. In our tests an imbalance of under 0.2 electron followed the gradient poorly.", "The remaining notes are on the crystal's structure and ground state.", "The magnetic order is undecided, since no order with opposed spins was tried. DFT often gives a metal weak moments that the real one lacks, so this one's may not be real."]}, "run_times": {"this_property": ["r²SCAN single point with electric field gradients, 2 runs (10 atoms, spin-polarised): 45 s (784 k-points) and 81 s (1,620 k-points) on 16 vCPUs (AMD EPYC).", "r²SCAN single point (10 atoms, 384 k-points, spin-polarised): 29 s on 16 vCPUs (AMD EPYC).", "Together these used 41 vCPU-minutes."]}}